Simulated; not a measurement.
{"formula": "Ca(N3)2", "space_group": "Fddd", "property": "electric field gradients and quadrupole couplings", "method": {"name": "r²SCAN", "program": "dft", "known_error": "In our tests on 74 crystals, 83 quadrupole couplings of various elements lay typically 10% from the measured ones, and within 25% four times in five, though small ones can be far off."}, "notes": ["The gradients are for atoms at rest. Vzz is the tensor's principal value of largest size. A coupling is the size of eQVzz/h, for the isotope's tabulated quadrupole moment Q (Stone, IAEA, INDC(NDS)-0833, 2021). A site's number counts its element's sites in the structure's order.", "The remaining notes are on the crystal's structure and ground state.", "r²SCAN makes azides too stable beside N₂. So an azide can seem stable though the real one would release energy by giving off N₂.", "The gap in r²SCAN is typically 20 to 30% too narrow, by our tests."], "caution": "The crystal's structure or ground state is in some doubt; see the notes after the results.", "structure": {"origin_choice": 2, "cell": {"a": 5.91, "b": 11.049, "c": 11.279}, "sites": [["Ca", "8a", 0.125, 0.125, 0.125], ["N", "16g", 0.125, 0.125, 0.4995], ["N", "32h", 0.0262, 0.3067, 0.9985]], "relaxed_in": "r²SCAN", "starting_structure": "a calculated one from the Materials Project"}, "values": {"sites": {"Ca": {"Vzz_1e21_V_per_m2": -1.51, "asymmetry": 0.43, "isotope": "43Ca", "quadrupole_coupling_size_MHz": 1.49, "highest_NQR_line_MHz": 0.313}, "N1": {"Vzz_1e21_V_per_m2": -1.32, "asymmetry": 0.19, "Vzz_axis": "towards a neighbouring N", "isotope": "14N", "quadrupole_coupling_size_MHz": 0.652, "highest_NQR_line_MHz": 0.521}, "N2": {"Vzz_1e21_V_per_m2": 4.27, "asymmetry": 0.41, "Vzz_axis": "towards a neighbouring N", "isotope": "14N", "quadrupole_coupling_size_MHz": 2.11, "highest_NQR_line_MHz": 1.8}}}, "ground_state": {"method": "r²SCAN", "program": "dft", "energy_above_hull_meV_per_atom": 86, "magnetic_order": "none"}, "notes_on_the_results": {"notes": ["By Löwdin's projections, N1's p orbital along the axis of Vzz holds 1.12 electrons, and the two across it 1.19 each on average; N2's p orbital along the axis of Vzz holds 1.18 electrons, and the two across it 1.34 each on average. These counts move charge from anions to cations, so they compare only between sites with like neighbours, and to about 0.03 electron. So small an imbalance says little about the gradient.", "The remaining notes are on the crystal's structure and ground state.", "Learned potentials relaxed some other structures of this formula and put them higher, and DFT didn't calculate them, so one may still be lower."]}, "run_times": {"this_property": ["r²SCAN single point with electric field gradients (14 atoms, 240 k-points): 16 s on 4 vCPUs (Intel Xeon).", "r²SCAN single point (14 atoms, 240 k-points): 8 s on 4 vCPUs (AMD EPYC).", "Together these used 96 vCPU-seconds."]}}